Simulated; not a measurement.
{"title": "On bare wurtzite ZnO(10-10), one Zn atom takes 1 CH₃COO", "sort": "removal by an acid", "process": "A model of a step in thermal atomic layer etching. Materials and reagents are varied systematically, so this pair needn't be a known or workable etch.", "surface": "bare wurtzite ZnO(10-10). The reacting atom is one of the top Zn atoms, chosen for its low coordination. It starts with 3 O as neighbours.", "notation": "Each energy is that of its equation's right side less the left, so it's negative where energy is released. What isn't in square brackets is a gas.", "series": [{"series": "On oxides, a metal atom takes 1 CH₃COO", "what_changes": "the surface", "here": "bare wurtzite ZnO(10-10)"}, {"series": "On bare wurtzite ZnO(10-10), one Zn atom takes 1 of an anionic ligand", "what_changes": "the ligand", "here": "CH₃COO"}, {"series": "On bare wurtzite ZnO(10-10), one Zn atom takes one CH₃COO after another", "what_changes": "their number", "here": 1}], "method": {"slab": "The slab was cut from the bulk crystal, with 4 bilayers, of which the lowest 2 are held. Its back is bare and relaxed. For this record DFT relaxed all but the 64 held atoms of the slab's 128 (Zn₆₄O₆₄), in a periodic cell of 12.23 by 12.23 Å at 116° (1.34 nm²) that is 30 Å high.", "dft": "Plane-wave PAW DFT in our DFT code, with a cutoff of 570 eV (around which the plane waves fade out), the Γ point alone, Gaussian smearing of 0.02 eV and a dipole correction. Each gas is one molecule in a box, at the same cutoff. Structures were converged on r²SCAN+rVV10's own forces, to 0.03 eV/Å unless a doubt says otherwise, by our optimiser, in which a learned potential only chooses the next point. Each energy is then a single point with a search for lower electronic states, magnetic ones included. The values in HSE06-D3(BJ), rev-vdW-DF2, RPBE and ωB97M-V are such single points on r²SCAN+rVV10's structures, and not those methods' own minima or saddles. RPBE has no dispersion term, so can put a state that dispersion binds, as it does a large adsorbed molecule, far too high.", "search": "Each changed surface was searched with the potential PET-MAD-S 1.6, learned from r²SCAN without spin, with D3(BJ) added, in 432 relaxations from random starts, short hot dynamics, ligands placed anew, hops of anions and hops of protons. Only forms in which every ligand is whole and bonded to the reacting atom, and no other metal atom has moved by over 1.6 Å, were counted. Those counts include a deeper search, from new starts and with more moves of anions, for the surface with 1 CH₃COO on its Zn atom and 1 H on its O atoms. Molecules' shapes and spins were searched with the learned potential OrbMol-v2. DFT relaxed the lowest one or few of each, and its own lowest is given. A lower form may exist."}, "known_errors": ["This sort missed our check against whether acetylacetone etches oxide powders continuously, a little or not at all, which tests only an order. Over 9 cases, the energy of an atom's whole removal from one flat face in r²SCAN+rVV10 put 7 of 20 like pairs (35%) in the measured order, where the mark was 75% and chance gives 50%. So these energies alone don't tell which oxides an acid etches. No other acid was tested. Split afterwards, 4 of 6 pairs of one valence were right, but only 3 of the other 14. The likely reason is that these energies lack the entropy of the gas that is used up, and so favour a metal that takes more ligands.", "A search with twice the effort and another seed led DFT to a form of one of the changed surfaces over 0.1 eV lower in 11 of 46 repeated cases (by up to 1.33 eV). Those repeats were made without any deeper search. On halides, slabs with 1.5 to 2.1 times the atoms changed 12 cases' energies by 0.076 eV on average (2.1% of their mean size), and by at most 0.22. VASP, on the same structures and where it found the same total moments, changed 26 cases' energies by 0.035 eV on average (1.3% of their mean size), and by at most 0.18. A finer k-mesh changed 24 cases' energies by 0.007 eV on average (0.2% of their mean size), and by at most 0.08.", "With two or more ligands on the atom, one search alone can miss a far lower form. ", "Molecules and crystals passed our check of the changes between like cases, against measured or tabulated enthalpies, which include the vibrations that these energies lack. r²SCAN+rVV10's mean errors, with their shares of the enthalpies' mean size, were 0.17 eV (5%) for 19 sublimations of halides, 0.10 eV (9%) for 13 gaseous dimers and adducts, 0.31 eV (33%) for 9 gas reactions that each exchange two to four F for Cl (half of it from InF₃ alone) and 0.33 eV (35%) for 4 reactions that form gaseous acetylacetonates. In the first two groups its values mostly lie above the enthalpies. On r²SCAN+rVV10's structures the four shares were 4, 8, 50 and 52% in HSE06-D3(BJ); 11, 10, 39 and 46% in rev-vdW-DF2; 43, 42, 41 and 53% in RPBE; 4, 5, 35 and 24% in ωB97M-V.", "Energies are electronic ones, extrapolated to no smearing, with no zero-point, thermal or entropy terms and no spin–orbit coupling. They hold for this slab and coverage, and the slab's size wasn't varied for this case.", "These are differences between minima. No barrier was calculated, nor any decomposition of the ligands, and each gas is the one written molecule, though some would condense or form larger ones."], "values": [{"quantity": "energy to take up the last ligand from its acid", "definition": "[the starting surface] + CH₃COOH → [the surface with 1 CH₃COO on its Zn atom and 1 H on its O atoms]", "eV": {"r²SCAN+rVV10": -2.38, "HSE06-D3(BJ)": -2.33, "rev-vdW-DF2": -2.08, "RPBE": -1.5, "ωB97M-V": -2.41}, "agreement": "The 4 methods with dispersion agree on the sign, and span 0.33 eV, or 14% of r²SCAN+rVV10's value. RPBE, without dispersion, has the same sign as r²SCAN+rVV10."}], "states": {"about": "All of these are r²SCAN+rVV10's, unless a key names another method. An atom's number is its place in the cell, and a bonded neighbour is any atom within about 1.3 times the sum of the covalent radii. A slab's gap and edges are those of the whole thin slab at its k-points, surface states and underside included, so they aren't the material's own. The dipole is the whole cell's, and is positive where its positive end is on top. Numbers differ from state to state. Positions are those of the reacting atom, its ligands and their bonded neighbours, or of the atoms around a vacancy, with the vacuum along +z.", "each": [{"state": "the starting surface", "formula": "Zn₆₄O₆₄", "bonded_neighbours_Å": {"Zn115": "O123 1.84, O107 1.91, O110 1.91"}, "bonds_that_tie_it_to_the_surface_Å": {"Zn115": [1.84, 1.91, 1.91]}, "bader_charges_e": {"Zn115": 1.25}, "gap_eV": {"r²SCAN+rVV10": 1.26, "HSE06-D3(BJ)": 2.55}, "band_edges_from_the_vacuum_eV": {"r²SCAN+rVV10": {"highest_filled": -5.91, "lowest_empty": -4.65}, "HSE06-D3(BJ)": {"highest_filled": -6.72, "lowest_empty": -4.17}}, "dipole_e_Å": -0.02, "positions_Å": "O107 -3.77 9.94 14.35; O110 -5.47 7.20 14.35; Zn115 -3.92 8.13 14.97; O123 -2.39 7.18 15.32"}, {"state": "the surface with 1 CH₃COO on its Zn atom and 1 H on its O atoms", "formula": "Zn₆₄C₂H₄O₆₆", "other_starts_relaxed_by_dft_lie_higher_by_eV": [0.15, 0.15, 0.41], "bonded_neighbours_Å": {"Zn115": "O123 1.90, O129 1.96, O107 1.99, O110 2.00", "H136": "O124 0.96"}, "bonds_that_tie_it_to_the_surface_Å": {"Zn115": [1.9, 1.99, 2.0]}, "ligands'_bonds_to_metal_atoms_Å": ["CH₃COO: O129–Zn115 1.96, O132–Zn116 1.93"], "rise_from_its_starting_place_Å": 0.4, "bader_charges_e": {"Zn115": 1.33, "O129": -1.26, "O132": -1.27, "sum over the ligands": -0.7}, "gap_eV": {"r²SCAN+rVV10": 1.29, "HSE06-D3(BJ)": 2.59}, "band_edges_from_the_vacuum_eV": {"r²SCAN+rVV10": {"highest_filled": -5.57, "lowest_empty": -4.28}, "HSE06-D3(BJ)": {"highest_filled": -6.43, "lowest_empty": -3.84}}, "dipole_e_Å": 0.24, "positions_Å": "O107 -3.76 9.91 14.29; O110 -5.41 7.23 14.43; Zn115 -3.97 8.25 15.37; Zn116 -2.53 10.98 15.31; O123 -2.39 7.20 15.33; O124 -0.74 9.94 15.29; O129 -4.36 9.03 17.13; C130 -3.84 10.04 17.68; C131 -4.33 10.42 19.05; O132 -2.94 10.78 17.19; H133 -4.89 11.35 18.96; H134 -3.49 10.61 19.71; H135 -4.98 9.65 19.46; H136 -0.56 9.79 16.22"}, {"state": "CH₃COOH", "formula": "C₂H₄O₂", "bonded_neighbours_Å": {"H1": "O2 0.97"}, "bader_charges_e": {"H1": 0.59, "O5": -1.23}}]}, "run_times": ["r²SCAN+rVV10 relaxation in our DFT code, with the learned potential PET-MAD choosing the steps, 5 runs (128 to 136 atoms): 30 to 101 s each on 16 vCPUs (AMD EPYC, Intel Xeon).", "r²SCAN+rVV10 single point in our DFT code, with a search for lower electronic states, 5 runs (128 to 136 atoms): 71 to 126 s each on 16 vCPUs (AMD EPYC).", "search for low forms with the learned potential PET-MAD and D3(BJ), 3 runs (129 to 136 atoms): 715 to 2,424 s each on 16 vCPUs (AMD EPYC, Intel Xeon).", "search for low forms with the learned potential PET-MAD and D3(BJ), 2 runs (128 to 129 atoms): 1,570 to 2,413 s each on 32 vCPUs (AMD EPYC).", "rev-vdW-DF2 single point in our DFT code, with a search for lower electronic states, 2 runs (128 to 136 atoms): 40 to 146 s each on 16 vCPUs (AMD EPYC, Intel Xeon).", "RPBE single point in our DFT code, with a search for lower electronic states, 2 runs (128 to 136 atoms): 31 to 85 s each on 16 vCPUs (AMD EPYC).", "HSE06-D3(BJ) single point in our DFT code, with a search for lower electronic states, 2 runs (128 to 136 atoms): 13 to 19 s each on one H200.", "ωB97M-V single point in our DFT code, with a search for lower electronic states (128 atoms): 30 s on one H100.", "ωB97M-V single point in our DFT code, with a search for lower electronic states (136 atoms): 31 s on one H200.", "search for a molecule's low forms with the learned potential OrbMol-v2 (8 atoms): 14 s on 8 vCPUs (Intel Xeon).", "r²SCAN+rVV10 relaxation of a molecule in our DFT code, with the learned potential OrbMol-v2 choosing the steps (8 atoms): 18 s on 16 vCPUs (AMD EPYC).", "r²SCAN+rVV10 single point of a molecule in our DFT code, with a search for lower electronic states (8 atoms): 40 s on 8 vCPUs (AMD EPYC).", "rev-vdW-DF2 single point of a molecule in our DFT code, with a search for lower electronic states (8 atoms): 25 s on 8 vCPUs (AMD EPYC).", "RPBE single point of a molecule in our DFT code, with a search for lower electronic states (8 atoms): 12 s on 8 vCPUs (AMD EPYC).", "HSE06-D3(BJ) single point of a molecule in our DFT code, with a search for lower electronic states (8 atoms): 28 s on 8 vCPUs (AMD EPYC).", "ωB97M-V single point of a molecule in our DFT code, with a search for lower electronic states (8 atoms): 117 s on 8 vCPUs (AMD EPYC)."]}